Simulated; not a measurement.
{"formula": "K3CeNp2Te6", "space_group": "C2/m", "property": "band gap", "method": {"name": "HSE06, without phonons or spin–orbit coupling", "program": "dft", "known_error": "We have no test on such magnets, and in our tests on four magnetic dioxides of actinides HSE06 missed the measured gap by 0.3 eV on average."}, "notes": ["The least direct gap is taken within one spin.", "HSE06 with spin–orbit coupling isn't set up here for magnets.", "Spin–orbit coupling, which is left out, splits a partly filled f shell, and may change this gap markedly.", "Coordinates of k are in the reciprocal axes of the conventional cell.", "The remaining notes are on the crystal's structure and ground state.", "r²SCAN leaves the 4f electron of trivalent Ce at the Fermi level, which can make an insulator a metal. A partly filled 4f shell has several states in r²SCAN, and a calculation can end in one that is up to 0.1 eV per atom above the lowest.", "A partly filled 5f shell has several states in r²SCAN, and a calculation can end in one that is up to 0.1 eV per atom above the lowest, with another gap and another ranking of the magnetic orders.", "The ground state's moments on neptunium are the spins alone, without the orbital moments that spin–orbit coupling brings. The real moments on neptunium, and their order, may be quite different, or they may vanish.", "r²SCAN+rVV10 can choose the wrong magnetic order, or give one to a crystal that really has none."], "structure": {"cell": {"a": 7.985, "b": 13.794, "c": 8.504, "beta": 108.04}, "sites": [["K", "2a", 0, 0, 0], ["K", "4g", 0, 0.3344, 0], ["Ce", "2d", 0, 0.5, 0.5], ["Np", "4h", 0, 0.1671, 0.5], ["Te", "4i", 0.2373, 0, 0.717], ["Te", "8j", 0.241, 0.3316, 0.7176]], "relaxed_in": "r²SCAN+rVV10", "starting_structure": "a calculated one from the Alexandria database"}, "values": {"band_gap_eV": 1.46, "gap_type": "indirect", "valence_top_at": "Γ", "conduction_bottom_at": "zone-boundary point k = (0, 1, 0)", "least_direct_gap_eV": 1.99, "least_direct_gap_at": "zone-boundary point k = (0.5, 0.5, −0.5)", "band_gap_with_spin_orbit_eV": null}, "ground_state": {"method": "r²SCAN+rVV10", "program": "dft", "energy_above_hull_meV_per_atom": 0, "band_gap_eV": 0.9, "band_gap_with_spin_orbit_eV": 0.67, "magnetic_order": "ferromagnetic"}, "notes_on_the_results": {"notes": ["Both edges belong to the majority spin."]}, "run_times": {"this_property": ["HSE06 single point with band energies, with its SCF unconverged, 2 runs (12 atoms, 3×3×3 k-mesh, bands at 10 k-points, spin-polarised): 2.0 to 4.1 min each on 16 vCPUs (Intel Xeon).", "PBEsol+U single point, 2 runs (12 atoms, 8 k-points, spin-polarised): 37 s to 6.2 min each on 4 vCPUs (Intel Xeon).", "PBEsol+U search for the lowest filling of the orbitals (12 atoms, 8 k-points, spin-polarised, light settings): 13 min on 4 vCPUs (Intel Xeon).", "HSE06 single point with band energies (12 atoms, 3×3×3 k-mesh, bands at 10 k-points, spin-polarised): 12 min on 32 vCPUs (Intel Xeon).", "Together these used 9.6 vCPU-hours."]}}